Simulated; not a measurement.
{"formula": "IrSe2", "space_group": "Pnma", "property": "relaxed structure and ground state", "method": {"name": "rVV10", "program": "VASP 6.6.1", "in_general": "The crystal is relaxed with density functional theory in VASP, a plane-wave PAW code, using rVV10, a nonlocal van der Waals functional, with spin. DFT starts from a learned potential's guess (PET-MAD or PET-OMat) where that lies near the starting structure, and from the starting structure too where the guess goes far. A few collinear magnetic orders are tried wherever a moment survives, and the relaxation keeps the starting symmetry unless such an order lowers it. All this is at 0 K, for perfectly ordered crystals, without zero-point energy, spin–orbit coupling or a Hubbard U. VASP gives the energies, forces and stresses, and our own optimiser moves the atoms and the cell, with the stress corrected for the finite cutoff."}, "structure": {"cell": {"a": 21.509, "b": 3.836, "c": 6.088}, "sites": [["Ir", "4c", 0.0759, 0.25, 0.0731], ["Ir", "4c", 0.3056, 0.25, 0.062], ["Se", "4c", 0.1209, 0.25, 0.4559], ["Se", "4c", 0.2613, 0.25, 0.687], ["Se", "4c", 0.3621, 0.25, 0.4305], ["Se", "4c", 0.492, 0.25, 0.7271]], "relaxed_in": "rVV10", "starting_structure": "a measured one from the Crystallography Open Database", "before_relaxation": {"space_group": "Pnma", "cell": {"a": 20.94, "b": 3.74, "c": 5.93}, "sites": [["Ir", "4c", 0.076, 0.25, 0.073], ["Ir", "4c", 0.304, 0.25, 0.058], ["Se", "4c", 0.121, 0.25, 0.455], ["Se", "4c", 0.263, 0.25, 0.676], ["Se", "4c", 0.363, 0.25, 0.426], ["Se", "4c", 0.493, 0.25, 0.73]]}}, "values": {"volume_Å3_per_atom": 20.93, "density_g_per_cm3": 9.26, "formation_energy_eV_per_atom": -0.29, "band_gap_eV": 0.0, "magnetic_order": "none"}, "measured": ["Measured at an unlisted temperature: a = 20.940 Å, b = 3.740 Å and c = 5.930 Å (Wyckoff, Crystal Structures, volume 1, 1963; COD 9009096). The relaxed volume is 8.2% larger. In the measured cell, the relaxed fractional coordinates put every atom within 0.08 Å of its measured place."], "notes_on_the_results": {"notes": ["Relaxed IrSe₂: space group Pnma, 24 atoms in the primitive cell, 20.93 Å³ per atom, 9.26 g/cm³", "Neighbours: Ir1 has 6 Se at 2.49 to 2.59 Å [IrSe₆ octahedron, angles 82 to 101°]. Ir2 has 6 Se at 2.47 to 2.57 Å [IrSe₆ octahedron, angles 82 to 99°]. Se1 has 3 Ir (1 at 2.52 and 2 at 2.57 Å). Se2 has 3 Ir (1 at 2.47 and 2 at 2.52 Å) and 1 Se at 2.67 Å. Se3 has 3 Ir (2 at 2.49 and 1 at 2.55 Å) and 1 Se at 2.67 Å. Se4 has 3 Ir (1 at 2.57 and 2 at 2.59 Å). The shortest Ir–Ir distance is 3.84 Å.", "Formation energy: −0.290 eV per atom, from fcc Ir (space group Fm-3m) and trigonal Se (space group P3_121).", "Magnetism: no moments. No lower state came from starting with parallel spins.", "Band gap (rVV10): none, as the valence and conduction bands overlap, by at least 0.05 eV. The density of states at the Fermi level, averaged over about 0.1 eV, is 0.12 per eV per atom."]}, "run_times": {"this_calculation": ["VASP, rVV10 single point, 4 runs (24 atoms): from 71 s (48 k-points, light settings) to 4.3 min (96 k-points) on 32 vCPUs, summing to 11 min.", "The learned potential PET-OMat, finite-difference Hessian to precondition DFT's relaxation, 2 runs (24 atoms): 8 to 11 s each on 4 vCPUs (Intel Xeon).", "VASP, rVV10 relaxation, 2 runs (24 atoms): 6.0 min (40 k-points, 3 steps) and 6.8 min (20 k-points, 4 steps) on 32 vCPUs.", "VASP, rVV10 single point with band energies (24 atoms, 96 k-points, bands at 285 k-points): 22 min on 32 vCPUs (Intel Xeon).", "Together these used 24 vCPU-hours."]}}